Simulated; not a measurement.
{"subject": "Segregation of N as an interstitial to the coincidence interface of Si-terminated CoSi2(111) with β-Si3N4(0001)", "series": ["Guests as interstitials at the coincidence interface of Si-terminated CoSi2(111) with β-Si3N4(0001), in which the guest changes", "N as an interstitial at the interfaces of CoSi2 (fluorite), in which the other material or the faces that meet changes"], "method": "Plane-wave PAW r²SCAN, at a cutoff of 510 eV, with no spin–orbit coupling, zero-point energy or entropy. The periodic cell has 116 sites and one guest for every 0.49 nm² of the interface, 7.5 Å from its images. Its size is fixed, and its second interface, whose atoms are held, is 15.3 Å away across the CoSi2. The learned potential PET-MAD proposed forms at the interface from 61 starts. r²SCAN relaxed 7 of those forms, mostly the likeliest to be lowest. The perfect crystal, in a cell of 96 sites, was searched likewise. The potential also started the guest on the host's sites, with that atom pushed into a hole or onto the face, and in further holes. Forms that DFT found lower from those are included. Throughout, the perfect crystal included, the guest is an added atom. It may prefer another sort of site, which isn't compared here. A guest beside a vacancy wasn't tried, and a large one may lie lower there. Nor was it tried on the sites of the Si3N4 or inside that, where it may lie lower. Relaxations ran to 0.015 eV/Å, looser than the program's default, on 6 k-points with a Gaussian smearing of 0.25 eV. Each energy is a single point on 42 k-points, at a smearing of 0.15 eV, with a search for lower electronic states, extrapolated to no smearing. In those the program solves a few k-points and interpolates to the rest, which isn't its default, and the search's trials take a coarser mesh. The other cells' meshes are about as dense. The other methods are such single points on r²SCAN's lowest structures, scaled to their own volume of CoSi2: PBEsol (480 eV, lengths × 0.9993) and RPBE (480 eV, lengths × 1.0144). Neighbours are an element's atoms up to 1.25 times as far as its nearest. A segregation energy is a form's energy less that of the guest's lowest form in the perfect crystal, so a negative one means that the interface binds it. Whether the guest would dissolve or precipitate isn't tested.", "known_errors": "In our tests on 6 cases at interfaces, twice the area moved the lowest segregation energy by 0.04 eV on average (8% of the mean size, and at most 0.11 eV), and the change in the work of separation by 0.07 eV on average (8% of the mean size, and at most 0.18 eV). Harder searches on other potentials found a form over 0.05 eV lower, in the bulk or at the interface, in none of 20 random cases, and on the faces in 4 of 20. None of those tests had a compound wire or SiO2. An added guest in a conducting compound has many forms. ", "lab_check": "Too few measurements could be compared to pass or fail our segregation energies at interfaces. Against the only one, a loosely measured enthalpy at Al's interface with Al₂O₃, r²SCAN bound the guest too weakly, by 57% of the measured size.", "clean_interface": {"method": "r²SCAN", "surface_cells_of_wire_and_partner": [4, 1], "angle_between_their_shortest_lattice_vectors_deg": 0.0, "wire_strain_percent": 0, "partner_principal_strains_percent": [-1.2, -1.2], "wire_thickness_A": 15.3, "partner_thickness_A": 11.9, "wire_atoms_in_a_full_layer": 12, "wire_atoms_added_at_the_interface": 0, "wires_outer_layers": [{"atoms": 12, "spacing_from_the_partners_first_layer_A": 2.38}], "pairs_across_the_interface": {"Co-N": {"shortest_A": 2.93}, "Co-Si": {"shortest_A": 2.3, "within_2.84_A": {"pairs_per_nm2": 6.1, "mean_A": 2.3}}, "Si-N": {"shortest_A": 1.77, "within_2.18_A": {"pairs_per_nm2": 8.2, "mean_A": 1.8}}, "Si-Si": {"shortest_A": 2.6, "within_2.66_A": {"pairs_per_nm2": 6.1, "mean_A": 2.6}}}, "a_layer_of_the_wire": "It has 3 planes, over which its values are means. The outermost plane is 1.64 Å from the partner's first layer.", "work_of_separation_J_m2": 3.08, "work_of_parting_one_layer_within_the_wire_J_m2": 3.13, "found_by": "learned potentials' searches over translations and the number of the wire's formula units, with the lowest forms relaxed in r²SCAN. The orientation and termination were chosen, and the interface was kept sharp."}, "doubts": ["Some of these results are doubtful; see the notes after them."], "in_the_perfect_crystal": [{"form": "near a site of Co, whose atom it has pushed into a hole", "r²SCAN": {"site_without_the_guest": {"neighbours": "8 Si at a mean 2.30 Å", "Voronoi_volume_A3": 10.6}, "guest_to_the_pushed_atom_A": 3.38, "guest_off_that_site_A": 0.86, "guest_to_neighbours_A": {"Si": [1.92, 1.92, 1.92, 1.92]}, "guest_Voronoi_volume_A3": 11.3, "largest_move_of_the_host_but_for_the_pushed_atom_A": 0.18, "guest_Bader_charge_e": -2.34, "guest_Hirshfeld_moment_muB": 0.0}, "PBEsol": {"guest_Hirshfeld_moment_muB": 0.0}, "RPBE": {"guest_Hirshfeld_moment_muB": 0.0}}, {"form": "interstitial", "r²SCAN": {"nearest_site_of_the_clean_cell_A": 1.33, "guest_to_neighbours_A": {"Si": [1.66, 1.66], "Co": [1.92, 1.92]}, "guest_Voronoi_volume_A3": 10.2, "largest_move_of_the_host_A": 0.33, "guest_Bader_charge_e": -2.16, "guest_Hirshfeld_moment_muB": 0.0, "above_the_lowest_eV": 0.19}}], "at_the_interface": [{"form": "interstitial, 0.4 Å from the plane", "such_places_per_nm2": 6.13, "r²SCAN": {"nearest_site_of_the_clean_cell_A": 1.38, "guest_to_neighbours_A": {"Si": [1.65, 1.66], "Co": [1.92]}, "guest_Voronoi_volume_A3": 11.2, "largest_move_of_the_host_A": 0.56, "guest_Bader_charge_e": -2.12, "guest_Hirshfeld_moment_muB": 0.0, "segregation_energy_eV": -1.71}, "PBEsol": {"guest_Hirshfeld_moment_muB": 0.0}, "RPBE": {"guest_Hirshfeld_moment_muB": 0.0}}, {"form": "interstitial, 1.1 Å from the plane", "such_places_per_nm2": 6.13, "r²SCAN": {"nearest_site_of_the_clean_cell_A": 1.01, "guest_to_neighbours_A": {"Si": [1.8, 1.84, 1.86], "Co": [1.86]}, "guest_Voronoi_volume_A3": 10.9, "largest_move_of_the_host_A": 0.88, "guest_Bader_charge_e": -2.15, "guest_Hirshfeld_moment_muB": 0.0, "segregation_energy_eV": -0.97}}, {"form": "interstitial, 1.7 Å from the plane", "such_places_per_nm2": 6.13, "r²SCAN": {"nearest_site_of_the_clean_cell_A": 1.12, "guest_to_neighbours_A": {"Si": [1.76, 1.88, 1.89], "Co": [1.99, 2.17]}, "guest_Voronoi_volume_A3": 9.9, "largest_move_of_the_host_A": 0.71, "guest_Bader_charge_e": -2.15, "guest_Hirshfeld_moment_muB": 0.0, "segregation_energy_eV": -0.95}}, {"form": "interstitial, 1.1 Å from the plane", "such_places_per_nm2": 6.13, "r²SCAN": {"nearest_site_of_the_clean_cell_A": 1.44, "guest_to_neighbours_A": {"Si": [1.72, 1.77], "Co": [1.82, 1.98]}, "guest_Voronoi_volume_A3": 10.3, "largest_move_of_the_host_A": 0.29, "guest_Bader_charge_e": -2.03, "guest_Hirshfeld_moment_muB": 0.0, "segregation_energy_eV": -0.67}}, {"form": "interstitial, 2.0 Å from the plane", "such_places_per_nm2": 6.13, "r²SCAN": {"nearest_site_of_the_clean_cell_A": 1.24, "guest_to_neighbours_A": {"Si": [1.75, 1.8, 1.9], "Co": [1.88]}, "guest_Voronoi_volume_A3": 9.3, "largest_move_of_the_host_A": 0.57, "guest_Bader_charge_e": -2.23, "guest_Hirshfeld_moment_muB": 0.0, "segregation_energy_eV": -0.28}}], "lowest_form": {"segregation_energy_eV": {"r²SCAN": -1.71, "PBEsol": -1.43, "RPBE": -1.68}, "agreement": "The methods agree on the sign. In r²SCAN, PBEsol and RPBE the interface binds the guest. They span 0.28 eV, or 16% of the largest."}, "cohesion": {"method": "The cell is parted between its two materials by 13 Å of vacuum, with a dipole correction, and relaxed. The change in the work of separation is the guest's energy on the faces less that in its lowest form at the interface (Rice and Wang's measure), so a positive one strengthens it and a negative one embrittles it. This is ideal brittle parting, with no plasticity, and it matters only as far as the guest gathers there. r²SCAN relaxed 4 of the potential's forms on the faces. The two materials stay joined at the cell's second interface.", "lab_check": "This sort missed its lab check, of the sign of a guest's effect on adhesion. With the guest in the lowest form that counted on either face, r²SCAN (in some cases r²SCAN+rVV10) had the right sign in 12 of 13 cases where it lowers a measured adhesion, and in 6 of 11 where it raises one (3 of 11 before we found values on oxides' faces unsound, and stopped counting them). With the guest kept on the wire's face those were 9 of 13 and 9 of 11. Most of the measurements are loose, and a bare face can be far more reactive than a real one.", "doubts": ["Some of these results are doubtful; see the notes after them."], "with_the_guest_on_the_face_of_the_wire": {"form": "added, 0.1 Å beneath the outermost plane of the face of CoSi2", "r²SCAN": {"guest_to_neighbours_A": {"Si": [1.69, 1.8], "Co": [1.85, 1.97]}, "largest_move_of_the_host_A": 0.75, "guest_Bader_charge_e": -1.97, "guest_Hirshfeld_moment_muB": 0.0, "change_in_work_function_eV": -0.57, "segregation_energy_eV": -0.92}, "PBEsol": {"guest_Hirshfeld_moment_muB": 0.0}, "RPBE": {"guest_Hirshfeld_moment_muB": 0.0}, "change_in_work_of_separation_eV_per_guest": {"r²SCAN": 0.79, "PBEsol": 0.63, "RPBE": 0.74}}, "with_the_guest_on_the_face_of_the_other_material": {"form": "added, 0.6 Å beyond the outermost plane of the face of Si3N4", "r²SCAN": {"guest_to_neighbours_A": {"N": [1.24]}, "largest_move_of_the_host_A": 1.18, "guest_Bader_charge_e": -0.71, "guest_Hirshfeld_moment_muB": 0.01, "change_in_work_function_eV": 0.44}, "PBEsol": {"guest_Hirshfeld_moment_muB": 0.02}, "RPBE": {"guest_Hirshfeld_moment_muB": 0.01}}, "notes_on_the_results": {"doubts": ["In r²SCAN, on the faces, the final single point has forces of up to 0.49 eV/Å, so the form may lie somewhat lower.", "So its faces are metastable, and the value of a guest that disturbs them is unsure by up to about 0.8 eV.", "The bare Si3N4 is rough and soft. "]}}, "structure": {"about": "The lowest form at the interface, relaxed in r²SCAN, in Å, from the guest outwards. The interface is normal to z.", "cell": [[7.517, 0.0, 0.0], [-3.759, 6.51, 0.0], [3.759, -2.17, 27.273]], "atoms": "N 0.00 0.00 0.00; Si 0.89 0.41 1.32; Si -1.54 -0.60 -0.16; Co 0.76 0.69 -1.62; N 1.17 2.10 1.21; N -2.28 -0.53 1.41; Si 2.60 -0.30 -0.77; N 2.49 -0.33 1.09; Si 0.90 -1.59 -2.09; N 0.17 -0.11 2.78; Si -1.17 1.90 -1.82; Si 0.92 2.79 -0.43; Co -1.15 -2.53 -1.47; Si -1.37 -0.88 2.79; N 1.14 -2.83 1.27; Co -3.09 0.94 -1.07; Si 2.72 -2.16 1.14; Si -3.48 0.66 1.18; Si -2.96 -1.28 -1.93; N -1.17 -2.56 2.74; Co 2.85 -2.51 -1.11; Si 1.10 0.61 -3.78; Si 1.19 2.98 2.68; Si 0.38 -3.26 2.72; Si 1.02 0.33 4.19; Si -3.04 3.11 -0.36; Si -2.82 0.71 -3.45; Co -0.85 1.68 -4.13; Si -0.82 -2.67 -3.70; N -3.54 1.54 2.69; Co 1.04 -1.58 -4.36; N -2.17 -0.37 4.23; N 1.20 2.03 4.14; N 2.58 -0.37 4.12; N 3.53 -2.55 2.65; Si -0.89 -0.46 -5.05; N 1.22 -2.79 4.16; Co -2.74 -1.52 -4.15; Si 2.85 -2.63 -3.46; Si 2.78 -2.08 4.13; Si -3.55 0.64 4.16; Si -4.89 1.83 -2.14; N 0.22 -0.13 5.64; Si 0.98 2.83 -5.05; Si 2.93 -0.48 -5.07; Si -1.34 -0.84 5.66; N -1.14 -2.54 5.64; Si -2.69 2.77 -5.07; Si 0.43 -3.22 5.63; Co -4.59 1.71 -4.43; N -3.51 1.58 5.62; Si -0.92 1.72 -6.53; Si 0.94 -1.52 -6.63; N 3.61 -2.56 5.59; Si 1.07 0.31 7.08; Si -2.80 -1.53 -6.54; Co -0.96 -0.43 -7.33; N -2.12 -0.36 7.11; N 1.25 2.02 7.07; N 2.64 -0.38 7.06; N 1.27 -2.78 7.08; Si 2.84 -2.08 7.06; Co 2.84 -0.45 -7.35; Co 0.92 2.83 -7.33; Si 4.01 0.65 7.08; Si 0.93 0.64 -8.09; Si 5.01 -3.56 5.61; Si -4.70 1.74 -6.67; Co -2.79 2.81 -7.34; N 0.28 -0.13 8.53; Si -0.95 -2.60 -8.10; Si -2.82 0.65 -8.11; Si -1.28 -0.85 8.55; Si 2.82 -2.60 -8.12; N -1.10 -2.55 8.56; Si 0.47 -3.23 8.55; N -3.46 1.57 8.53; N 3.64 -2.57 8.51; Si -1.03 -0.41 -9.62; Si 1.14 0.33 9.96; Si 2.77 -0.41 -9.64; Si 0.90 2.82 -9.62; N -2.05 -0.39 10.01; N 1.29 2.04 10.01; N 2.68 -0.38 9.96; Co 0.86 0.63 -10.39; Si -2.86 2.87 -9.63; N 1.28 -2.79 10.01; Si 5.04 -3.56 8.54; Si 2.84 -2.07 9.96; Si 4.07 0.60 9.96; Co -2.92 0.72 -10.41; Co -0.96 3.94 -10.41; Si -1.00 1.76 -11.06; Si 0.87 -1.54 -11.16; N 0.34 -0.10 11.40; Si -1.24 -0.74 11.52; Si -2.85 -1.46 -11.16; N -1.08 -2.55 11.52; N -3.42 1.50 11.40; Si 0.57 -3.32 11.52; Co -4.76 3.93 -10.40; N 3.60 -2.55 11.40; Si -4.83 1.78 -11.15; Si 0.72 0.55 -12.64; Si -3.05 0.85 -12.64; Si 4.95 -3.60 11.52; Si 0.70 0.53 13.02; Si -0.91 3.96 -12.64; Si -3.06 0.88 13.02; Co -1.08 1.79 -13.32; Si 2.88 -2.55 13.02; Co 0.92 -1.71 -13.49; Co -2.81 -1.24 -13.49; Si -4.84 3.96 -12.74; Co -5.11 1.81 -13.49; Si 6.44 -2.55 13.38"}, "notes_on_the_results": {"doubts": ["This cell is only 7.5 Å wide, so its energies depend on the coverage. "]}, "run_times": ["relaxations with the learned potential PET-MAD, which propose the guest's sites, 4 runs (96 to 116 atoms): 119 to 405 s each on 16 vCPUs (AMD EPYC, Intel Xeon).", "r²SCAN relaxation, 29 runs (96 to 117 atoms): 70 to 509 s each on 8 vCPUs (AMD EPYC, Intel Xeon).", "r²SCAN single point, with a search for lower electronic states, in the DFT code, 9 runs (96 to 117 atoms): 395 to 1,274 s each on 8 vCPUs (AMD EPYC, Intel Xeon).", "PBEsol stresses of the perfect crystal, for its lattice, in the DFT code (3 atoms): 6 s on 16 vCPUs (AMD EPYC).", "PBEsol single point, with a search for lower electronic states, in the DFT code, 4 runs (96 to 117 atoms): 178 to 556 s each on 8 vCPUs (AMD EPYC).", "RPBE stresses of the perfect crystal, for its lattice, in the DFT code (3 atoms): 6 s on 16 vCPUs (AMD EPYC).", "RPBE single point, with a search for lower electronic states, in the DFT code, 4 runs (96 to 117 atoms): 186 to 588 s each on 8 vCPUs (AMD EPYC).", "r²SCAN single point, with a search for lower electronic states, in the DFT code, 4 runs (116 to 117 atoms): 40 to 75 s each on one H200.", "PBEsol single point, with a search for lower electronic states, in the DFT code, 3 runs (116 to 117 atoms): 23 to 35 s each on one H200.", "RPBE single point, with a search for lower electronic states, in the DFT code, 3 runs (116 to 117 atoms): 22 to 27 s each on one H200."]}